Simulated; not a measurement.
{"formula": "PbThF6", "space_group": "P2/c", "property": "refractive index and optical absorption", "method": {"name": "r²SCAN with spin–orbit coupling, by independent particles, with the shift that would give HSE06's gap without the coupling, and without excitons, local fields or phonons", "program": "dft", "known_error": "In our tests it missed 15 measured gaps of compounds of Tl, Pb or Bi by 0.4 eV on average, mostly too low, and eight refractive indices were 4% too high."}, "notes": ["Each transition is smeared by 0.1 eV, which limits how well an onset is placed.", "Local fields would lower the index and the absorption most for light polarised perpendicular to its layers. In our tests on four layered semiconductors, that index less the one within the layers was 0.2 to 0.6 too high, so a large birefringence may be half the real one, and a small one many times too small or of the wrong sign.", "In our tests on five halides of Tl or Pb, HSE06's gap with the coupling was 0.4 to 1.0 eV narrower than the measured one.", "The remaining notes are on the crystal's structure and ground state.", "Without spin–orbit coupling, the gap in r²SCAN+rVV10 of a halide of Tl or Pb is typically about 10% too narrow.", "With spin–orbit coupling a gap in r²SCAN+rVV10 is usually too narrow, so it needn't be nearer the real one than the gap without."], "caution": "The crystal's structure or ground state is in some doubt; see the notes after the results.", "values": {"refractive_index_at_long_wavelengths": 1.68, "electronic_permittivity": 2.81, "refractive_index_at_589_nm": 1.7, "refractive_index_at_589_nm_by_polarisation": {"along b": 1.69, "at 41° from c": 1.69, "at 10° from a": 1.71}, "birefringence_at_long_wavelengths": 0.025, "birefringence_at_589_nm": 0.027, "abbe_number": 51, "onset_of_direct_absorption_at_1_per_μm_eV": 6.64, "onset_above_band_gap_eV": 0.09, "onset_of_direct_absorption_at_10_per_μm_eV": 6.71, "direct_absorption_at_589_nm_per_μm": 0, "efficiency_of_an_ideal_solar_cell_0.5_μm_thick_by_direct_absorption_percent": 0.0}, "structure": {"cell": {"a": 6.878, "b": 5.253, "c": 8.007, "beta": 120.6}, "sites": [["Pb", "2e", 0, 0.0164, 0.25], ["Th", "2f", 0.5, 0.4716, 0.25], ["F", "4g", 0.181, 0.3266, 0.6968], ["F", "4g", 0.2434, 0.1588, 0.0839], ["F", "4g", 0.3872, 0.2881, 0.4668]], "relaxed_in": "r²SCAN+rVV10", "starting_structure": "a guess, made by putting other elements into another crystal's structure, and relaxing or resizing it with learned potentials"}, "ground_state": {"method": "r²SCAN+rVV10", "program": "dft", "energy_above_hull_meV_per_atom": 46, "magnetic_order": "none"}, "notes_on_the_results": {"notes": ["Every transition is moved up by 0.94 eV, which without the coupling would make the least direct gap 7.28 eV, as in HSE06. The coupling narrows r²SCAN's least direct gap by 0.64 eV, to 5.70 eV, which the shift makes 6.64 eV. It narrows r²SCAN's band gap by 0.59 eV, and the same change turns the 7.14 eV in HSE06 into 6.55 eV.", "Up to 14 eV, the mean ε₂, smoothed by 0.1 eV, has peaks of 3.2 at 7.1 eV and 3.5 at 9.7 eV.", "Without the coupling, by the same functional and shift, absorption would reach 1 per μm at 7.29 eV, which is 0.15 eV above its band gap of 7.14 eV; the index at 589 nm would be 1.69; the Abbe number would be 55.8; a film's efficiency would be 0.0%.", "The remaining notes are on the crystal's structure and ground state.", "The crystal lies 46 meV per atom above another structure of this formula, one from our own calculations in space group Pc."]}, "run_times": {"this_property": ["r²SCAN single point (16 atoms, 36 k-points): 8 s on 4 vCPUs (AMD EPYC).", "r²SCAN single point (16 atoms, 160 k-points): 8 s on 16 vCPUs (AMD EPYC).", "r²SCAN single point with band energies (16 atoms, 36 k-points, bands at 101 k-points): 9 s on 16 vCPUs (AMD EPYC).", "r²SCAN single point with band energies (16 atoms, 36 k-points, bands at 21 k-points): 13 s on 4 vCPUs (AMD EPYC).", "HSE06 single point with band energies (16 atoms, 24 k-points, bands at 5 k-points): 15 s on 16 vCPUs (AMD EPYC).", "r²SCAN+SOC single point with band energies (16 atoms, 36 k-points, with a search for the band edges over many further k-points): 14 s on 16 vCPUs (AMD EPYC).", "r²SCAN+SOC single point with independent-particle optics (16 atoms, 48 k-points, 1,296-point k-mesh for the optics, 296 bands): 11 min on 16 vCPUs (AMD EPYC).", "r²SCAN single point with independent-particle optics (16 atoms, 48 k-points, 1,296-point k-mesh for the optics, 148 bands): 61 s on 16 vCPUs (AMD EPYC).", "r²SCAN single point with independent-particle optics (16 atoms, 72 k-points, 36-point k-mesh for the optics, 148 bands, k·p interpolation between the k-points): 59 s on 4 vCPUs (AMD EPYC).", "Together these used 3.4 vCPU-hours."]}}